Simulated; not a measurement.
{"formula": "PbS", "space_group": "Fm-3m", "property": "point defect", "of": {"defect": "Cl on S's site"}, "method": {"name": "r²SCAN+rVV10 supercell at one k-point, searched from several starting structures in PBEsol, corrected for its size, and set against HSE06's band edges, with the energies of the states that are stable or nearly so from a larger supercell of 128 atoms", "program": "VASP 6.6.1, with our DFT code for the band edges and the permittivity, and pydefect 0.10.1 for the correction", "known_error": "Twenty donors' levels were 0.15 eV from measured ones on average, but the seven deeper than 0.1 eV were 0.4 off and the worst 1.4; formation energies were 0.5 eV off for Schottky and Frenkel pairs, nearly all in halides, and a like calculation of neutral oxygen vacancies was 0.8 eV off; those tests had no larger supercell."}, "notes": ["Charges from +1 to −1 were calculated, in a supercell of 54 atoms whose images lie 12.6 Å apart. There, at one mean-value k-point, away from Γ, VASP relaxed seven defect structures with PBEsol, and then, with r²SCAN+rVV10, the best at each charge that the defect held. A relaxation stops, often at its first step in the second functional, once it is predicted to gain under 4 meV more in the first or 8 meV in the second, and that gain is counted. One that runs out of steps may have up to 50 meV left. The size correction (after Kumagai and Oba) uses a static permittivity of over 200.", "A DX centre isn't ruled out, since the search has missed that deep state of charge −1 in other such donors. Only the nearest neighbours are listed, so longer bonds may be left out.", "The remaining notes are on the crystal's structure and ground state.", "The ground state's two gaps alone don't show whether spin–orbit coupling has inverted the bands.", "Without spin–orbit coupling, the gap in r²SCAN+rVV10 of a compound of Pb, Bi or Po can be far wider than the real one, as it is in PbTe and Bi₂Te₃.", "With spin–orbit coupling a gap in r²SCAN+rVV10 is usually too narrow, unless the bands are inverted, so it needn't be nearer the real one than the gap without."], "structure": {"cell": {"a": 5.941}, "sites": [["Pb", "4a", 0, 0, 0], ["S", "4b", 0.5, 0.5, 0.5]], "relaxed_in": "r²SCAN+rVV10", "starting_structure": "a measured one from the Crystallography Open Database"}, "values": {"host_band_gap_eV": 0.81, "stable_charges": [1, 0], "further_charges_may_be_stable": true, "transition_levels": [{"charges": "+1/0", "above_valence_band_eV": 0.8, "below_conduction_band_eV": 0.0, "kind": "shallow donor"}], "formation_energy_with_fermi_level_at_valence_band_top_eV": {"+1": -0.37, "0": 0.44}, "formation_energy_with_fermi_level_in_mid_gap_eV": 0.04, "growth_for_these_energies": {"favours_the_defect": "most", "chemical_potentials_from_elements_at_0_K_eV": {"Cl": -2.2, "S": -1.34}, "in_equilibrium_with": ["elemental Pb", "solid PbCl₂ from the Materials Project"]}}, "ground_state": {"method": "r²SCAN+rVV10", "program": "our DFT code", "energy_above_hull_meV_per_atom": 0, "magnetic_order": "none"}, "notes_on_the_results": {"notes": ["Aligned by the mean electrostatic potential, HSE06's valence-band top lies 0.16 eV below r²SCAN+rVV10's, and its conduction-band bottom 0.06 eV above r²SCAN+rVV10's, whose gap is 0.59 eV with the supercell's settings. These values leave out spin–orbit coupling, which narrows the ground state's gap by 0.48 eV. Unless it is said below, a deep level stays put while those edges move, so its depth changes by that edge's shift.", "With r²SCAN+rVV10, VASP also relaxed the states that are stable or nearly so in a larger supercell, of 128 atoms whose images lie 16.8 Å apart, and corrected them likewise. That changed their energies by +0.01 eV at +1. The results include those changes, while the structures and any other state's energy are the first cell's. Counting from the valence-band top, the first cell alone gave (+1/0) shallow, under 0.01 eV from the conduction-band bottom by a hydrogen-like model.", "The level (+1/0) is shallow: no deeper state of its electron was found by a search that began in PBEsol, and a hydrogen-like model with a calculated band mass of 0.19 free-electron masses binds it by under 0.01 eV.", "At a charge of +1, it has 6 Pb at 3.11 Å, where S had 6 Pb at 2.97 Å.", "Cl₂ is taken as no richer than at 1000 K and 1 bar, and all else is at 0 K. With the Fermi level less than 0.37 eV above the valence-band top its energy is below zero, so it would form until it had pushed the Fermi level back."]}, "run_times": {"this_property": ["Our DFT code, r²SCAN single point, 2 runs (2 atoms): 3 s (6×6×6 k-mesh) and 3 s (9×9×9 k-mesh) on 4 vCPUs.", "Our DFT code, r²SCAN single point with band energies, 3 runs (2 atoms): from 2 s (432 k-points, bands at 12 k-points) to 4 s (7×7×7 k-mesh, bands at 4 k-points) on 4 vCPUs (AMD EPYC), summing to 10 s.", "Our DFT code, HSE06 single point with band energies (2 atoms, 7×7×7 k-mesh, bands at 1 k-point): 10 s on 16 vCPUs (AMD EPYC).", "Our DFT code, r²SCAN DFPT Γ-point phonons, permittivity and Born charges with their ground state (2 atoms, 9×9×9 k-mesh, 9×9×9 k-mesh for the density and further k-points of its own for the field's response): 24 s on 4 vCPUs (AMD EPYC).", "Our DFT code, r²SCAN DFPT Γ-point phonons with their ground state (2 atoms, 14×14×14 k-mesh): 8 s on 16 vCPUs (AMD EPYC).", "pydefect, finite-size charge corrections, 7 runs: 1 to 2 s each on 4 vCPUs (AMD EPYC), summing to 11 s.", "Its runs, timed or not, include those on the perfect crystal, and any on an element, but not those behind its hull of competing phases."]}}